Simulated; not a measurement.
{"formula": "RaTi(BO3)2", "space_group": "R-3m", "property": "spin–orbit splittings at the band edges", "method": {"name": "r²SCAN with spin–orbit coupling", "program": "dft", "known_error": "In our tests on 11 semiconductors with no atom heavier than tellurium, r²SCAN's split-off energies were typically 5% under the measured ones (in Carrier and Wei, arXiv:cond-mat/0403409), while its gaps are usually too narrow, and its spin splittings have had only one test against measurement (Sakano et al., arXiv:1205.3005)."}, "notes": ["The bands, and so the gap, were made self-consistent with spin–orbit coupling, with no atom moved.", "The crystal has an inversion, which with time reversal keeps every level twofold, so no band's spins are split.", "The remaining notes are on the crystal's structure and ground state.", "Nearly all the compounds of Ra from which the hull is built are copies of like elements' compounds, so a missing competing phase is likelier than usual.", "The gap in r²SCAN is typically 20 to 30% too narrow, by our tests."], "values": {"r²SCAN_gap_without_the_coupling_eV": 2.57, "r²SCAN_gap_with_the_coupling_eV": 2.57, "valence_top_at": "Γ", "conduction_bottom_at": "Γ", "valence_spin_splitting_meV": 0, "valence_spin_splitting_coefficient_α_eV_Å": 0, "conduction_spin_splitting_meV": 0, "conduction_spin_splitting_coefficient_α_eV_Å": 0}, "structure": {"cell": {"a": 5.093, "c": 16.492}, "sites": [["Ra", "3a", 0, 0, 0], ["Ti", "3b", 0, 0, 0.5], ["B", "6c", 0, 0, 0.2336], ["O", "18h", 0.1552, 0.8448, 0.2366]], "relaxed_in": "r²SCAN", "starting_structure": "a guess, made by putting other elements into another crystal's structure, with its cell estimated from like compounds, by learned potentials and a fit to DFT's volumes"}, "ground_state": {"method": "r²SCAN", "program": "dft", "energy_above_hull_meV_per_atom": 0, "magnetic_order": "none"}, "notes_on_the_results": {"notes": ["Without the coupling, neither edge is a threefold level that lies clear of the other bands, so no split-off energy is given.", "The remaining notes are on the crystal's structure and ground state.", "The crystal's relaxation began in space group R-3 with 10 atoms in the primitive cell, and ended within 0.03 Å of the higher symmetry of space group R-3m."]}, "run_times": {"this_property": ["r²SCAN+SOC single point with band energies (10 atoms, 81 k-points, with a search for the band edges over many further k-points): 33 s on 16 vCPUs (Intel Xeon)."]}}